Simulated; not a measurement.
{"formula": "Mg2NiRhSb2", "space_group": "Ibam", "property": "orbital make-up of the electronic states", "method": {"name": "r²SCAN, with Löwdin's projections of the states", "program": "our DFT code", "known_error": "In our tests on 61 crystals, our DFT code and VASP agreed within 0.05 eV on a centre and 1 point on a share nine times in ten, but another choice of orbitals often changes a share by 10 to 60% of itself, and typically moves a centre by 0.1 eV, or by 0.3 for an early metal's d and 0.7 for a metal's p."}, "notes": ["Our DFT code projects the states on free atoms' orbitals, made orthogonal by Löwdin's method, and our own script averages over energy, so counts and shares are approximate.", "A shell's centre is the mean energy of the middle 80% of its filled states, over all its element's atoms, and its marks are the means around their 10% and 90% points. Its count includes its share of the bonds, so a formally empty shell has one too.", "Energies are from the Fermi level, and states are counted down to −12 eV, or −17 for Sb 5s and Sb 5p. A shell may have gaps between its marks, so its centre is a mean and needn't be a level. Weight in a distant band can pull a mark far out, and the centre too.", "Densities of states are of both spins, and are converged to about 5%, except beside narrow peaks and in dips. Those at the Fermi level are averaged over about 0.1 eV, so beside a steep edge they take in its tail.", "The rest of the states lies in shells that aren't named, such as most elements' outer s, or in no orbital, as between the atoms. Most metals' empty p shells aren't projected on, so their neighbours' counts and shares take in part of that weight.", "These states are calculated without spin–orbit coupling, which would split Sb 5p."], "values": {"filled_shells": {"Ni 3d": {"electrons_per_atom": 9.0, "centre_eV": -1.89, "lower_mark_eV": -3.4, "upper_mark_eV": -0.6}, "Rh 4d": {"electrons_per_atom": 8.7, "centre_eV": -2.78, "lower_mark_eV": -4.8, "upper_mark_eV": -1.0}, "Sb 5s": {"electrons_per_atom": 1.7, "centre_eV": -10.1, "lower_mark_eV": -11.2, "upper_mark_eV": -5.6}, "Sb 5p": {"electrons_per_atom": 4.1, "centre_eV": -3.64, "lower_mark_eV": -5.8, "upper_mark_eV": -0.8}}, "states_at_the_fermi_level_per_eV_per_atom": 0.55, "mean_states_per_eV_per_atom_in_ranges_from_the_fermi_level": {"−1.5 to 0 eV": 0.6, "−0.3 to 0 eV": 0.59, "0 to 0.3 eV": 0.52, "0 to 1.5 eV": 0.32}, "shares_at_the_fermi_level_percent": {"Sb 5p": 34, "Rh 4d": 30, "Ni 3d": 25, "Sb 5s": 1, "the rest": 10}, "states_at_the_fermi_level_per_eV_per_atom_of_its_element": {"Ni 3d": 0.82, "Rh 4d": 1.01, "Sb 5s": 0.023, "Sb 5p": 0.56}}, "structure": {"cell": {"a": 6.086, "b": 12.412, "c": 6.004}, "sites": [["Mg", "8j", 0.2443, 0.3607, 0], ["Ni", "4a", 0, 0, 0.25], ["Rh", "4b", 0.5, 0, 0.25], ["Sb", "8j", 0.2349, 0.1272, 0]], "relaxed_in": "r²SCAN", "starting_structure": "a calculated one from the Alexandria database"}, "ground_state": {"method": "r²SCAN", "program": "our DFT code", "energy_above_hull_meV_per_atom": 56, "magnetic_order": "none"}, "notes_on_the_results": {"notes": ["Within 1.5 eV of the Fermi level the density of states, per eV and atom and averaged over about 0.1 eV, is highest (0.88) at the lower end of that range. Within 1.5 eV of the Fermi level it is lowest (0.061) at the upper end of that range."]}, "run_times": {"this_property": ["Our DFT code, r²SCAN single point with density of states (12 atoms, 7×7×7 k-mesh, 12×12×12 k-mesh for the density of states): 45 s on 16 vCPUs (AMD EPYC)."]}}